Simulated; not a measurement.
{"formula": "Ag12Sb4S13", "space_group": "I-43m", "property": "relaxed structure and formation energy", "method": {"name": "r²SCAN", "program": "dft", "known_error": "On compounds other than oxides and halides in our tests, it missed measured formation enthalpies by 0.06 eV per atom and volumes by 1.6% on average. Its competing phases and elements may have used any of our builds. Put on one zero, their energies agreed within 0.13 meV per atom in nine of ten, but about one magnetic run in fifty ended in another state."}, "notes": ["A learned potential took the relaxation's first steps, and DFT finished it. No distortion of lower symmetry was looked for, except any that an order of spins or orbitals brings, so the crystal may be unstable against one.", "The values with spin–orbit coupling rest on a further run, with no atom moved. All the others leave it out.", "The hull is built from a list of measured and predicted phases of these elements, in the same method. Most of those were relaxed by a learned potential and then loosely by DFT, which in a few left the potential's cell as it was.", "In our tests the cohesive energies of 22 transition metals missed by 0.4 eV per atom on average, and a compound carries its elements' errors in proportion.", "The states at the Fermi level are averaged over about 0.1 eV.", "A label such as Ag1 counts that element's sites, in the structure's order.", "The formation energy is relative to fcc Ag, rhombohedral Sb and orthorhombic S₈.", "Our list of phases has no other structure of this formula, so none was compared."], "values": {"formation_energy_eV_per_atom": -0.174, "energy_above_hull_meV_per_atom": 36, "cohesive_energy_eV_per_atom": 3.04, "band_gap_eV": 0.0, "states_at_fermi_level_per_eV_per_atom": 0.85, "unenhanced_sommerfeld_coefficient_mJ_per_K2_per_mol_of_atoms": 2.0, "density_g_per_cm3": 5.23, "volume_Å3_per_atom": 24.05, "magnetic_order": "none", "formation_energy_with_spin_orbit_eV_per_atom": -0.171, "band_gap_with_spin_orbit_eV": 0.0, "states_at_fermi_level_with_spin_orbit_per_eV_per_atom": 0.78, "dimensions_of_bonding": 3, "is_polar": false, "nearest_neighbours_Å": {"Sb–S": 2.44, "Ag–S": 2.47}, "neighbours": {"Ag1": "4 S at 2.54 Å [AgS₄ tetrahedron]", "Ag2": "3 S at 2.47 Å [AgS₃ trigonal plane]", "Sb": "3 S at 2.44 Å [SbS₃ trigonal pyramid]", "S1": "6 Ag at 2.47 Å", "S2": "1 Sb at 2.44 Å and 3 Ag (1 at 2.47 and 2 at 2.54 Å)"}, "shortest_distances_of_other_pairs_Å": {"Ag–Ag": 3.49, "Ag–Sb": 3.75}, "lowest_mixture_of_other_formulas": [{"formula": "Ag3SbS3", "space_group": "P2_1/c", "share_of_atoms": 0.885, "formation_energy_eV_per_atom": -0.218, "structure_is_from": "the Materials Project"}, {"formula": "AgS2", "space_group": "Pa-3", "share_of_atoms": 0.069, "formation_energy_eV_per_atom": -0.08, "structure_is_by_analogy": true}, {"formula": "AgSbS2", "space_group": "C2/c", "share_of_atoms": 0.046, "formation_energy_eV_per_atom": -0.264, "structure_is_from": "the Materials Project"}], "energy_above_that_mixture_meV_per_atom": 36}, "structure": {"cell": {"a": 11.173}, "sites": [["Ag", "12d", 0.25, 0.5, 0], ["Ag", "12e", 0.221, 0, 0], ["Sb", "8c", 0.2369, 0.2369, 0.2369], ["S", "2a", 0, 0, 0], ["S", "24g", 0.1235, 0.1235, 0.6429]], "relaxed_in": "r²SCAN", "before_relaxation": {"source": "a calculated one from the Open Quantum Materials Database", "space_group": "I-43m", "cell": {"a": 11.259}, "sites": [["Ag", "12d", 0.25, 0.5, 0], ["Ag", "12e", 0.222, 0, 0], ["Sb", "8c", 0.2368, 0.2368, 0.2368], ["S", "2a", 0, 0, 0], ["S", "24g", 0.1234, 0.1234, 0.6421]]}}, "notes_on_the_results": {"notes": ["Through its 4 S, Ag1 shares corners with 8 Ag (Ag–S–Ag 102 to 113°) and 4 Sb. Through its 3 S, Ag2 shares corners with 9 Ag (Ag–S–Ag 90 to 180°) and 2 Sb. Through its 3 S, Sb shares corners with 9 Ag.", "No lower state came from starting with parallel or opposed spins.", "Its Fermi level lies about 0.3 eV below a gap of about 1.7 eV, with 2 holes between them for every 29 atoms."]}, "run_times": {"relaxation_and_ground_state": ["The learned potential PET-MAD, first guess at the structure, which DFT may not use (29 atoms): 16 s on 4 vCPUs (AMD EPYC).", "r²SCAN single point, 2 runs (29 atoms): 39 s (4×4×4 k-mesh, light settings) and 73 s (3×3×3 k-mesh, spin-polarised) on 4 vCPUs (Intel Xeon).", "r²SCAN single point, 9 runs: from 18 s (29 atoms, 5×5×5 k-mesh) to 3.5 min (58 atoms, 32 k-points, spin-polarised, light settings) on 16 vCPUs, summing to 11 min.", "r²SCAN relaxation (29 atoms, 4×4×4 k-mesh, 5 steps): 36 s on 16 vCPUs (Intel Xeon).", "r²SCAN single point with band energies (29 atoms, 4×4×4 k-mesh, bands at 32 k-points): 32 s on 16 vCPUs (Intel Xeon).", "r²SCAN single point with density of states (29 atoms, 3×3×3 k-mesh, 6×6×6 k-mesh for the density of states): 27 s on 16 vCPUs (Intel Xeon).", "r²SCAN+SOC single point with density of states (29 atoms, 3×3×3 k-mesh, 6×6×6 k-mesh for the density of states): 84 s on 16 vCPUs (Intel Xeon).", "Together these used 4.0 vCPU-hours."]}}